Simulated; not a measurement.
{"formula": "DyAgSe2", "space_group": "I4_1md", "property": "surface energy and band edges", "of": {"face": "(1 0 3)", "terminations": ["Se, with Ag at 0.20 Å and Ag at 1.03 Å beneath it as cut", "Se, with Se at 1.31 Å beneath it as cut"]}, "method": {"name": "r²SCAN on a slab", "program": "our DFT code"}, "notes": ["The cut isn't flat, but goes round some atoms.", "The cut breaks 8.4 Ag–Se (2.84 to 2.91 Å) and 6.7 Dy–Se (2.83 to 2.88 Å) bonds per nm², for the two new faces together.", "The slab's two sides differ, so its energy and stress are their means, and any pair of numbers is in the order of the terminations.", "The slab is bare and stoichiometric. A learned potential (PET-OMat) chose its cut.", "The remaining notes are on the crystal's structure and ground state.", "A real form can lie above another if it is made at high pressure or temperature. DFT can also misrank two forms, as r²SCAN puts rutile above anatase, and hcp Co above bcc.", "Dy is calculated as trivalent, with its 4f electrons held in the core, so their moment and levels are left out. Its PAW file is pslibrary's, regenerated with an added f projector that was set by agreement with VASP.", "r²SCAN puts Cu's and Ag's filled d levels too high, so such a compound's gap is typically 0.6 to 1.1 eV too narrow, and can close."], "caution": "Some of these results are doubtful; see the notes after them.", "structure": {"cell": {"a": 5.655, "c": 12.314}, "sites": [["Ag", "4a", 0, 0, 0], ["Dy", "4a", 0, 0, 0.4644], ["Se", "4a", 0, 0, 0.2303], ["Se", "4a", 0, 0, 0.6951]], "relaxed_in": "r²SCAN", "starting_structure": "a calculated one from the Materials Project", "slab": {"atoms": 48, "thickness_A": 19.9, "surface_cell": {"a": 5.65, "b": 10.86, "gamma": 105.1}}}, "values": {"mean_surface_energy_J_per_m2": null, "ionisation_energy_eV": null, "electron_affinity_eV": null}, "ground_state": {"method": "r²SCAN", "program": "our DFT code", "energy_above_hull_meV_per_atom": 37, "magnetic_order_without_4f_moments": "none"}, "notes_on_the_results": {"notes": ["As cut, the slab has an electric field inside, from a polar cut or from charge that passes between its sides, and it wasn't relaxed. Another termination of this face needn't have one. Such a field tilts a slab's levels, and makes its energy depend on its thickness. So its figures are unreliable, and none is given as a value.", "The remaining notes are on the crystal's structure and ground state.", "The crystal lies 37 meV per atom above another structure of this formula, one built by analogy with a form of DyAgTe₂, in space group P-42_1m."], "on_the_method": {"known_error": "None applies, since it gives no value."}}, "run_times": {"this_property": ["The learned potential PET-OMat, first guess at the structure, which DFT may not use (8 atoms): 11 s on 4 vCPUs (AMD EPYC).", "The learned potential PET-OMat, screening and relaxations of candidate slabs, 5 runs (at most 128 atoms): from 53 s (1 face) to 7.2 min (13 faces) on 16 vCPUs, summing to 16 min.", "Our DFT code, r²SCAN single point, 16 runs: from 14 s (32 atoms, 16 k-points, cell with vacuum) to 13 min (48 atoms, 50 k-points, cell with vacuum) on 16 vCPUs, summing to 71 min.", "Our DFT code, r²SCAN single point, 10 runs: from 19 s (8 atoms, 80 k-points) to 4.9 min (8 atoms, 1,000 k-points) on 4 vCPUs (Intel Xeon), summing to 11 min.", "Our DFT code, r²SCAN relaxation in a fixed cell, 2 runs (6 k-points, cell with vacuum): 39 s (32 atoms, 6 steps) and 46 s (48 atoms, 8 steps) on 16 vCPUs.", "Our DFT code, r²SCAN single point with band energies (48 atoms, 8 k-points, bands at 18 k-points, cell with vacuum): 80 s on 16 vCPUs (AMD EPYC).", "Our DFT code, r²SCAN single point with band energies, 2 runs (8 atoms, bands at 1 k-point): 10 s (32 k-points) and 11 s (75 k-points) on 4 vCPUs (Intel Xeon).", "Our DFT code, HSE06 single point with band energies (8 atoms, 75 k-points, bands at 2 k-points): 45 s on 16 vCPUs (AMD EPYC).", "Our DFT code, HSE06 single point (32 atoms, 3 k-points, cell with vacuum): 6.8 min on 16 vCPUs (AMD EPYC).", "Together these used 27 vCPU-hours.", "These runs were for 8 cuts of its faces together."]}}